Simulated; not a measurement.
{"material": "amorphous Ga₄₆Zn₃₇W₁₇ oxide", "nominal_atomic_percent": {"Ga": 17.9, "O": 61.09, "W": 6.61, "Zn": 14.4}, "how_its_cells_were_made": "The learned potential PET-MAD-S 1.6 cooled 6 melts of about 101 atoms (starting temperature 2800 to 3600 K) at 62 to 79 K/ps, with its pressure corrected to DFT's, to 45% of their starting temperature, and then to 300 K in a few ps. VASP, in r²SCAN+rVV10 without spin, then relaxed each glass's atoms and volume at 0 K. Springs kept the hot anions from pairing. So fast a quench leaves more disorder than a real glass has, and the composition may really crystallise or unmix.", "cell": "Number 3 of 6. One cell's values scatter about the glass's.", "atoms_in_the_cell": {"Ga": 18, "O": 62, "W": 7, "Zn": 14}, "structure": {"method": "A learned potential's quench, last relaxed in r²SCAN+rVV10 by our DFT code.", "cubic_cell_side_angstrom": 10.818, "positions_angstrom": {"Ga": [[5.26, 2.87, 3.36], [5.32, 8.57, 0.66], [4.15, 4.62, 5.35], [4.84, 6.0, 2.24], [8.77, 8.72, 5.23], [0.28, 0.67, 0.2], [6.35, 10.81, 9.74], [8.99, 1.0, 5.39], [8.58, 3.11, 0.14], [3.09, 1.54, 5.2], [6.52, 10.78, 2.28], [6.2, 0.41, 5.39], [2.66, 1.38, 2.25], [9.74, 10.26, 2.9], [8.34, 8.42, 8.35], [10.73, 6.1, 1.6], [3.05, 8.19, 8.69], [4.23, 5.15, 8.46]], "O": [[4.27, 1.91, 10.11], [1.7, 2.02, 6.34], [2.4, 5.06, 9.0], [3.09, 8.04, 5.35], [4.88, 9.74, 10.09], [4.31, 6.94, 8.17], [5.34, 4.25, 1.96], [3.97, 9.28, 7.51], [3.65, 3.06, 4.33], [5.94, 4.15, 4.67], [4.37, 2.0, 1.84], [0.82, 6.23, 3.17], [4.25, 7.05, 0.84], [0.24, 4.3, 1.27], [9.57, 1.31, 3.62], [7.93, 4.49, 6.85], [0.89, 2.99, 9.83], [6.2, 1.21, 3.63], [1.31, 10.15, 6.67], [7.97, 10.16, 9.0], [8.76, 4.89, 10.37], [9.16, 6.85, 1.73], [2.88, 0.37, 3.79], [5.24, 6.47, 5.83], [7.97, 9.7, 2.82], [6.16, 6.85, 3.07], [5.1, 4.6, 9.97], [9.46, 8.18, 9.9], [2.28, 8.85, 10.24], [9.45, 8.44, 6.92], [4.63, 3.89, 7.17], [9.99, 1.14, 6.92], [2.03, 0.57, 0.73], [10.28, 10.09, 1.17], [7.99, 6.46, 8.62], [2.98, 3.94, 0.63], [8.41, 7.01, 4.62], [5.05, 9.66, 2.14], [9.93, 1.95, 0.81], [1.11, 2.29, 2.67], [2.49, 8.12, 2.94], [10.48, 5.09, 7.95], [1.41, 7.58, 8.07], [8.66, 2.96, 8.98], [7.17, 0.21, 0.59], [0.64, 6.85, 5.51], [3.59, 5.74, 3.63], [6.23, 1.27, 8.47], [1.09, 6.41, 0.16], [6.63, 8.39, 7.28], [7.08, 8.14, 0.47], [2.66, 0.86, 8.45], [10.21, 4.08, 4.05], [0.22, 0.32, 9.2], [8.6, 3.55, 2.03], [7.86, 10.31, 5.47], [2.54, 5.39, 5.78], [7.44, 1.8, 6.07], [10.28, 9.42, 4.4], [4.64, 1.12, 6.11], [6.73, 2.72, 0.22], [5.33, 9.41, 5.12]], "W": [[8.79, 4.81, 8.38], [10.2, 2.93, 2.68], [2.21, 6.8, 4.35], [5.06, 8.19, 6.5], [1.02, 0.79, 7.57], [1.54, 4.41, 10.57], [5.03, 3.18, 0.3]], "Zn": [[7.69, 7.79, 2.52], [10.01, 5.97, 4.5], [4.43, 1.67, 7.98], [0.48, 8.03, 9.73], [3.81, 9.47, 3.65], [8.59, 9.64, 0.18], [8.28, 6.71, 10.77], [6.79, 5.95, 4.66], [3.22, 10.81, 10.17], [8.18, 1.24, 8.04], [0.49, 8.47, 6.53], [1.37, 5.76, 7.29], [2.45, 7.8, 1.05], [6.43, 3.36, 6.45]]}}, "density": {"method": "The volume that VASP's r²SCAN+rVV10 gave after the learned potential's quench.", "known_error": "It was 4% from the measured density (root mean square) in 45 oxide glasses and dense films.", "g_per_cm3": 5.84}, "thermal_conductivity": {"method": "Calculated by the harmonic theory of Allen and Feldman, in r²SCAN+rVV10 without spin, by our plane-wave PAW DFT code. That relaxed the cell's atoms again at its volume, to 0.003 eV/Å, and found its force constants by perturbation theory, at 500 eV and Γ. They were interpolated to 4×4×4 wavevectors, with the long-ranged forces of the Born charges. A mode's diffusivity sums its couplings to the others by the heat flux, and we gave that sum's delta function a Gaussian's standard deviation of 1 meV, which is four spacings of the lower half of the modes. The modes have Bose–Einstein statistics, and the structure is frozen at every temperature. Anharmonicity, the long free paths of sound waves, any electrons' heat and a film's interfaces are left out.", "known_error": "It usually reads low, and it failed its check on films. For about 55 bulk oxide glasses at room temperature, it gave a median 0.8 of the measured value, and 0.65 to 1.1 for eight in ten. About a quarter of those were measured as diffusivities, which we multiplied by our own heat capacities. For 19 oxide and nitride films the median was 0.8 too, but that range was 0.5 to 1.6, and it predicted the changes between one laboratory's films no better than assuming none. In–Zn and In–Ga–Zn oxides read 0.45 to 0.75, and no oxide of Hf or Zr could be checked. Other temperatures are nearly unchecked, and the cold values can be much lower still, as Si₃N₄'s was at 100 K.", "at_300_k_w_per_m_k": 0.725, "along_x_y_and_z_at_300_k_w_per_m_k": [0.748, 0.655, 0.773], "by_temperature_w_per_m_k": {"100 K": 0.417, "150 K": 0.541, "200 K": 0.625, "250 K": 0.683, "300 K": 0.725, "400 K": 0.778, "500 K": 0.808, "600 K": 0.827}}, "dielectric_response": {"method": "Perturbation theory in r²SCAN+rVV10 by our DFT code, on a shifted 2×2×2 mesh, with the ions' part from the harmonic modes at Γ. One soft mode can dominate that part in a cell.", "known_error": "These weren't themselves checked against measurements. In 356 oxide cells both constants were a median 2% above those of a method in VASP, whose static constant erred by about 25% against measured oxides. That one was 1.6 to 1.8 times too high for five of nine films with much La or Zr, and only 0.4 to 0.6 of the four highest measured constants, those of Nb₂O₅, SrTa₂O₆, LaLuO₃ and a bismuth borate.", "electronic_dielectric_constant": 3.86, "static_dielectric_constant": 12.6, "mean_born_charges_e": {"Ga": 3.03, "O": -2.02, "W": 5.58, "Zn": 2.26}}, "run_times": ["r²SCAN+rVV10 relaxation, perturbation theory with a field and Allen–Feldman sums in our DFT code (101 atoms): 549 s on 16 vCPUs (AMD EPYC)."]}